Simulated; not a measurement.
{"formula": "C6H6Cl5NZr", "space_group": "P2_1/c", "property": "electric field gradients and quadrupole couplings", "method": {"name": "r²SCAN+rVV10", "program": "dft", "known_error": "In our tests on 74 crystals, 83 quadrupole couplings of various elements lay typically 10% from the measured ones, and within 25% four times in five, though small ones can be far off."}, "notes": ["The gradients are for atoms at rest. Vzz is the tensor's principal value of largest size. A coupling is the size of eQVzz/h, for the isotope's tabulated quadrupole moment Q (Stone, IAEA, INDC(NDS)-0833, 2021). A site's number counts its element's sites in the structure's order.", "Our tests had no ²H, and no ¹⁴N in a molecule. Where water or a CH₃, NH₃ or NH₄ group turns, a measured coupling is an average, and can be far smaller.", "The remaining notes are on the crystal's structure and ground state.", "In a crystal of molecules, the gap in r²SCAN+rVV10 was typically 35 to 45% narrower than by G₀W₀ in our tests."], "caution": "Some of these results are doubtful; see the notes after them.", "values": {"sites": {"N": {"Vzz_1e21_V_per_m2": -5.78, "asymmetry": 0.35, "isotope": "14N", "quadrupole_coupling_size_MHz": 2.85, "highest_NQR_line_MHz": 2.39}, "H1": {"Vzz_1e21_V_per_m2": 3.29, "asymmetry": 0.1, "isotope": "2H", "quadrupole_coupling_size_MHz": 0.227, "highest_NQR_line_MHz": 0.176}, "H2": {"Vzz_1e21_V_per_m2": 3.35, "asymmetry": 0.1, "isotope": "2H", "quadrupole_coupling_size_MHz": 0.231, "highest_NQR_line_MHz": 0.18}, "H3": {"Vzz_1e21_V_per_m2": 2.84, "asymmetry": 0.08, "isotope": "2H", "quadrupole_coupling_size_MHz": 0.196, "highest_NQR_line_MHz": 0.151}, "H4": {"Vzz_1e21_V_per_m2": 2.85, "asymmetry": 0.08, "isotope": "2H", "quadrupole_coupling_size_MHz": 0.197, "highest_NQR_line_MHz": 0.151}, "H5": {"Vzz_1e21_V_per_m2": 2.86, "asymmetry": 0.06, "isotope": "2H", "quadrupole_coupling_size_MHz": 0.198, "highest_NQR_line_MHz": 0.151}, "H6": {"Vzz_1e21_V_per_m2": 2.87, "asymmetry": 0.06, "isotope": "2H", "quadrupole_coupling_size_MHz": 0.198, "highest_NQR_line_MHz": 0.152}, "Zr": {"Vzz_1e21_V_per_m2": 3.88, "asymmetry": 0.82, "isotope": "91Zr", "quadrupole_coupling_size_MHz": 16.5, "highest_NQR_line_MHz": 4.49}, "C1": {"Vzz_1e21_V_per_m2": -3.01, "asymmetry": 0.24}, "C2": {"Vzz_1e21_V_per_m2": 2.53, "asymmetry": 0.13}, "C3": {"Vzz_1e21_V_per_m2": 2.31, "asymmetry": 0.15}, "C4": {"Vzz_1e21_V_per_m2": -3.44, "asymmetry": 0.79}, "C5": {"Vzz_1e21_V_per_m2": 2.68, "asymmetry": 0.19}, "C6": {"Vzz_1e21_V_per_m2": 2.57, "asymmetry": 0.19}, "Cl1": {"Vzz_1e21_V_per_m2": 5.02, "asymmetry": 0.07, "Vzz_axis": "towards a neighbouring Zr", "isotope": "35Cl", "quadrupole_coupling_size_MHz": 9.92, "highest_NQR_line_MHz": 4.97}, "Cl2": {"Vzz_1e21_V_per_m2": 3.58, "asymmetry": 0.41, "Vzz_axis": "towards a neighbouring Zr", "isotope": "35Cl", "quadrupole_coupling_size_MHz": 7.06, "highest_NQR_line_MHz": 3.63}, "Cl3": {"Vzz_1e21_V_per_m2": -6.12, "asymmetry": 0.62, "Vzz_axis": "at 86° to its shortest bond (to Zr)", "isotope": "35Cl", "quadrupole_coupling_size_MHz": 12.1, "highest_NQR_line_MHz": 6.42}, "Cl4": {"Vzz_1e21_V_per_m2": 34.8, "asymmetry": 0.15, "Vzz_axis": "towards a neighbouring C", "isotope": "35Cl", "quadrupole_coupling_size_MHz": 68.8, "highest_NQR_line_MHz": 34.5}, "Cl5": {"Vzz_1e21_V_per_m2": 3.99, "asymmetry": 0.29, "Vzz_axis": "towards a neighbouring Zr", "isotope": "35Cl", "quadrupole_coupling_size_MHz": 7.88, "highest_NQR_line_MHz": 4.0}}}, "structure": {"cell": {"a": 7.742, "b": 9.347, "c": 15.963, "beta": 99.91}, "sites": [["N", "4e", 0.1135, 0.2447, 0.4253], ["H", "4e", 0.0299, 0.1789, 0.3865], ["H", "4e", 0.0494, 0.1598, 0.925], ["H", "4e", 0.2519, 0.0559, 0.3312], ["H", "4e", 0.3236, 0.0249, 0.942], ["H", "4e", 0.4051, 0.496, 0.6187], ["H", "4e", 0.4769, 0.5854, 0.2294], ["Zr", "4e", 0.1359, 0.1573, 0.5686], ["C", "4e", 0.271, 0.2363, 0.8898], ["C", "4e", 0.3269, 0.1539, 0.3423], ["C", "4e", 0.3673, 0.1106, 0.9048], ["C", "4e", 0.4271, 0.7035, 0.6776], ["C", "4e", 0.4788, 0.17, 0.3081], ["C", "4e", 0.4805, 0.5939, 0.6291], ["Cl", "4e", 0.0299, 0.113, 0.0994], ["Cl", "4e", 0.106, 0.0405, 0.6978], ["Cl", "4e", 0.1865, 0.584, 0.997], ["Cl", "4e", 0.24, 0.6799, 0.7226], ["Cl", "4e", 0.439, 0.2002, 0.5927]], "relaxed_in": "r²SCAN+rVV10", "starting_structure": "a measured one from the Crystallography Open Database"}, "ground_state": {"method": "r²SCAN+rVV10", "program": "dft", "energy_above_hull_meV_per_atom": 182, "magnetic_order": "none"}, "notes_on_the_results": {"notes": ["By Löwdin's projections, Cl1's p orbital along the axis of Vzz holds 1.73 electrons, and the two across it 1.85 each on average; Cl3's p orbital along the axis of Vzz holds 1.88 electrons, and the two across it 1.78 each on average; Cl4's p orbital along the axis of Vzz holds 1.28 electrons, and the two across it 1.94 each on average. These counts move charge from anions to cations, so they compare only between sites with like neighbours, and to about 0.03 electron. In our tests such counts followed large changes of a gradient, but not always those of about 10%.", "Where the asymmetry is near 1, Vzz's sign and axis say little."]}, "run_times": {"this_property": ["r²SCAN+rVV10 single point with electric field gradients (76 atoms, 36 k-points): 46 s on 16 vCPUs (Intel Xeon).", "r²SCAN+rVV10 single point (76 atoms, 36 k-points): 77 s on 16 vCPUs (Intel Xeon).", "Together these used 33 vCPU-minutes."]}}